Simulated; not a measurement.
{"film": "amorphous Ga₂O₃", "defect": "an oxygen vacancy", "method": "Plane-wave PAW DFT in VASP 6.6.1, with the potentials In_d, Ga_d_GW, Zn, O and H, at 450 eV, in a periodic amorphous cell of about 72 metal atoms, made self-consistent at the one k-point (¼, ¼, ¼). Each run begins with a rough one in PBEsol, which in a charged cell gives a BRMIX warning, as it starts from neutral atoms. Every run is a single point at a structure that r²SCAN relaxed in our DFT code, in a cell that a learned potential had quenched. A defect's structure is a minimum from a search about one site. It needn't be the lowest there, nor its charge the stable one. The cell has one defect for about 100 O, and a uniform background cancels any charge. Its O are matched to the perfect film's by the least movement, which also names any vacant site, and a distance from the defect is from the nearest of that site and its H. r²SCAN and LAK are meta-GGAs, and HSE06 is a screened hybrid. A shift is a core electron's binding energy, as XPS sees it, less its element's mean in the perfect cell. An initial-state shift has no hole, and is that of the depth of r²SCAN's 1s level, for the metals too. A shift with the hole comes from the cost in total energy of taking an electron from one atom's O 1s, In 3d, Ga 2p or Zn 2p shell and out of the cell, while the valence electrons relax, without spin, and the atoms and the other core electrons are held. That cost less the 1s level's depth is set against its mean over eight O, or two atoms of that metal, drawn at random from the perfect cell, and the difference is added to the initial-state shift. A defect's cell is aligned with the perfect one on the levels of the half of the atoms that lie furthest from the defect. The atoms described are any hydroxyl's O, the nearest metal to any H on metal and, where electrons are trapped, the nearby metal or pair of metals whose spheres gain most s electrons in r²SCAN. Beside an H, those must also match the metals that hold the electrons in our DFT code. If that leaves no O or no metal, the most changed one is added, which is that within 4 Å whose 1s level the defect moves most, up or down. In, Ga and Zn count as bonded to O within 2.65, 2.35 and 2.5 Å, and to H within 2.45, 2.2 and 2.25, and H to O within 1.3.", "film's_making": "The film is modelled by 8 cubic, periodic and stoichiometric cells of 180 atoms, with no surface and no hydrogen of their own. A learned potential cooled each from a melt, at 10 K/ps from 1,900 to 700 K, at no pressure. r²SCAN relaxed the cells to zero pressure, though a cube keeps a shear stress of about 1 GPa, and aged them: it put a vacancy (neutral, and +2) or a proton at each O, or a hydride beside each metal atom, relaxed, undid that and relaxed again, and kept any form that was over 0.04 eV lower with no O–O or metal–metal bond. A wider search can still find lower ones. A sputtered or ALD film isn't made so, and its structure may differ.", "known_errors": "An initial-state shift can have the wrong sign beside a defect: in our first 450 or so defects, r²SCAN's hole added 0.4 to 1.0 eV at a hydroxyl, and took 0.3 to 1.0 eV from a metal with trapped electrons, 0.2 ± 0.1 from a hydride's metal and 0.1 ± 0.2 from an O beside a vacancy. Beside a charged defect that was alone, with no free carriers, the shifts would be roughly 0.2 eV higher for each positive charge and lower for each negative one, which can be 100% of them, and that isn't added. The few drawn atoms leave the zero of the shifts with a hole unsure by about 0.04 eV, or 8% of a shift of 0.5 eV. In five defects' cells, a cutoff of 600 eV or four k-points moved r²SCAN's shifts by at most 0.01 eV, or 2% of their mean size. Between gases, such shifts were within about 5% of those of PySCF with all electrons, though each metal had only two or three gases. No larger cell was tried, and no second code has repeated a film.", "lab_check": "Against hydroxyls' measured O 1s shifts in eight crystalline hydroxides and oxyhydroxides, r²SCAN's were 14% (0.16 eV) off on average, mostly too small, which passes our bar of 25%. LAK's and HSE06's were 12% off. In amorphous InGaZnO₄, ZnGa₂O₄ and ZnAl₂O₄, seven separations of O 1s from a metal's line, less the same in that metal's own oxide, were 92% (0.23 eV) off in r²SCAN, which misses that bar, though the sources themselves scatter by 0.1 to 0.3 eV. The shifts of metal–metal bonds in GaSe and InSe had the right sign and were 33% too small, but are too few for a test. No shift at a vacancy or a hydride was checked.", "series": "XPS shifts: oxygen vacancies in amorphous Ga₂O₃", "cell": {"name": "cell 1, site 108", "atoms_with_no_defect": "Ga72 O108", "side_Å": 12.95, "film's_density_g/cm³": 5.26}, "charge": "+2", "metals_about_the_vacant_site_in_the_perfect_film": "Ga3", "atoms_within_4_Å_of_the_defect_or_described_below,_by_their_numbers_in_this_cell,_xyz_in_Å": "the vacant site: 0.00 0.00 0.00; O 149: -1.76 -0.65 1.41; O 108: -1.84 -0.63 -1.60; Ga 55: -2.00 -1.67 -0.11; O 112: 1.84 -1.84 0.45; O 130: 1.18 2.53 0.03; Ga 66: 2.43 -0.41 1.40; Ga 33: -0.55 2.74 -0.54; Ga 28: -0.77 0.31 -2.87; O 119: -1.43 2.52 1.08; O 109: -0.86 2.01 -2.18; O 129: 1.69 0.85 2.52; Ga 67: -2.21 1.09 2.08; O 121: 3.30 0.66 0.21; O 89: -1.07 -3.26 -0.04; Ga 70: 1.75 2.50 1.76; Ga 61: -1.14 -1.69 2.88; O 146: -0.78 0.44 3.41; O 144: 0.59 -2.24 2.80; O 168: 1.99 2.05 -2.47; Ga 52: 2.95 -2.15 -1.10; O 99: 2.96 -0.70 -2.32; O 91: 0.10 -0.94 -3.87", "about_this_form": ["A wider search in r²SCAN has since found a lower form at this site and charge."], "atoms": [{"line": "O 1s of atom 112", "is": "the most changed O within 4 Å", "neighbours_(and_how_many_O_each_metal_has)": "Ga at 1.82 Å (4 O), Ga at 1.91 Å (5 O), Ga at 1.93 Å (5 O)", "from_the_defect_Å": 2.64, "in_the_perfect_film": "Ga at 1.81 Å (4 O), Ga at 1.84 Å (5 O), Ga at 1.90 Å (5 O)", "moved_from_there_Å": 0.17, "initial-state_shift_in_r²SCAN_eV": 0.38, "of_which_the_change_from_the_perfect_film_eV": 0.39, "shift_with_the_hole_eV": {"r²SCAN": 0.3, "LAK": 0.31, "HSE06": 0.32}}, {"line": "Ga 2p of atom 33", "is": "the most changed metal within 4 Å", "neighbours": "O at 1.82, 1.84, 1.86 and 1.91 Å; nearest metal Ga at 2.97 Å", "from_the_defect_Å": 2.85, "in_the_perfect_film": "O at 1.83, 1.85, 1.85 and 1.87 Å; nearest metal Ga at 2.98 Å", "moved_from_there_Å": 1.0, "initial-state_shift_in_r²SCAN_eV": 0.6, "of_which_the_change_from_the_perfect_film_eV": 0.47, "shift_with_the_hole_eV": {"r²SCAN": 0.6, "LAK": 0.58, "HSE06": 0.62}}], "other_atoms_within_4_Å": {"columns": "the atom (and its neighbours), its distance from the defect in Å, its initial-state shift in r²SCAN, and the change in that from the perfect film, in eV", "rows": ["O 149 (Ga3) 2.34 0.52 0.26", "O 108 (Ga3) 2.52 0.36 0.33", "Ga 55 (4 O, was 5 O) 2.61 0.48 0.06", "O 130 (Ga3) 2.79 0.48 0.19", "Ga 66 (4 O) 2.83 -0.07 0.03", "Ga 28 (4 O) 2.99 0.37 0.17", "O 119 (Ga3) 3.09 0.89 0.34", "O 109 (Ga3) 3.09 0.41 0.21", "O 129 (Ga3) 3.15 0.51 -0.10", "Ga 67 (5 O) 3.22 0.58 0.40", "O 121 (Ga3) 3.37 -0.51 0.12", "O 89 (Ga3) 3.43 0.82 0.08", "Ga 70 (4 O) 3.52 -0.06 -0.07", "Ga 61 (5 O, was 4 O) 3.53 -0.08 0.06", "O 146 (Ga4, was Ga3) 3.53 -0.13 0.12", "O 144 (Ga3) 3.64 -0.42 0.00", "O 168 (Ga3) 3.78 -0.31 0.02", "Ga 52 (5 O) 3.81 -0.14 0.10", "O 99 (Ga3) 3.83 -0.07 0.06", "O 91 (Ga3) 3.98 0.17 0.05"]}, "initial-state_shifts_in_r²SCAN_of_the_cell's_107_O": {"mean_change_from_the_perfect_film_of_the_14_within_4_Å_eV": 0.15, "greatest_eV": {"here": 0.89, "at_the_same_sites_in_the_perfect_film": 0.75}, "number_over_+0.8_eV": {"here": 2, "at_the_same_sites_in_the_perfect_film": 0}}, "rough_addition_to_the_shifts_beside_the_defect_if_it_were_alone,_with_no_background_or_free_carriers,_as_a_point_charge_in_the_film's_calculated_static_permittivity_eV": 0.47, "mean_seconds_for_one_hole_on_16_vCPUs,_with_the_last_two_starting_from_r²SCAN's_orbitals": {"the start in PBEsol": 271, "r²SCAN": 324, "LAK": 339, "HSE06": 2342}, "run_times": ["r²SCAN ground state, with core levels and field gradients, in VASP, 2 runs (179 to 180 atoms): 492 to 886 s each on 16 vCPUs (AMD EPYC).", "single points with a core hole in r²SCAN, then LAK, then HSE06, in VASP, 2 runs (179 atoms): 2,744 to 3,812 s each on 16 vCPUs (AMD EPYC).", "LAK ground state, with core levels and field gradients, in VASP (179 atoms): 631 s on 16 vCPUs (Intel Xeon).", "HSE06 ground state, with core levels and field gradients, in VASP (179 atoms): 3,387 s on 16 vCPUs (AMD EPYC)."]}